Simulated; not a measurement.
{"formula": "Sc2Pd3Au2", "space_group": "C2/m", "property": "plasma frequency and Fermi velocity", "method": {"name": "r²SCAN", "program": "The DFT code and BoltzTraP2 26.3.1", "known_error": "In our tests on 28 metals, its plasma frequencies missed the measured ones by 13% in the median and were mostly too high, most of all in the magnets Fe and FeSn, at 1.7 and 2.6 times the measured."}, "notes": ["BoltzTraP2 interpolated the bands from 3784 irreducible k-points. The sums over the Fermi surface are at 300 K, without spin–orbit coupling. The plasma frequency is Drude's, unscreened. All electrons are taken to have one mean free path λ, which isn't calculated. Correlations that make electrons heavier are left out."], "values": {"plasma_frequency_eV": 3.67, "rms_fermi_velocity_1e5_m_per_s": 4.67, "resistivity_times_mean_free_path_1e-16_ohm_m2": 18.4, "lowest_plasma_frequency_eV": 3.15, "highest_plasma_frequency_eV": 4.14, "resistivity_times_mean_free_path_along_best_axis_1e-16_ohm_m2": 14.3, "resistivity_times_mean_free_path_along_worst_axis_1e-16_ohm_m2": 24.8}, "structure": {"cell": {"a": 9.214, "b": 3.929, "c": 6.546, "beta": 96.75}, "sites": [["Sc", "4i", 0.4196, 0, 0.2585], ["Pd", "2a", 0, 0, 0], ["Pd", "4i", 0.2861, 0, 0.8604], ["Au", "4i", 0.1371, 0, 0.4209]], "relaxed_in": "r²SCAN", "starting_structure": "a calculated one from the Alexandria database"}, "ground_state": {"method": "r²SCAN", "program": "dft", "energy_above_hull_meV_per_atom": 43, "magnetic_order": "none"}, "notes_on_the_results": {"notes": ["The plasma frequency is 4.14 eV at 4° from the normal to the bc plane, 3.65 along b and 3.15 at 4° from c, with a root mean square of 3.67. On their own k-mesh, these sums have 0.40 states per eV and atom at the Fermi level.", "The resistivity times λ is 14.3 × 10⁻¹⁶ Ω m² at 5° from the normal to the bc plane, 18.8 along b and 24.8 at 5° from c, with a harmonic mean of 18.4."]}, "run_times": {"this_property": ["r²SCAN single point with band energies, 9 runs (7 atoms, 400 k-points): from 10 s (bands at 162 k-points) to 24 s (bands at 1,261 k-points) on 16 vCPUs (AMD EPYC), summing to 2.5 min.", "BoltzTraP2, band interpolation and Boltzmann transport, 3 runs (7 atoms, 4 bands): from 5 s (162 irreducible k-points) to 8 s (1,242 irreducible k-points) on 4 vCPUs (AMD EPYC), summing to 18 s.", "BoltzTraP2, band interpolation and Boltzmann transport (7 atoms, 4 bands, 3,784 irreducible k-points): 36 s on 32 vCPUs (AMD EPYC).", "Together these used 60 vCPU-minutes."]}}